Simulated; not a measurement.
{"formula": "CuSbS2", "space_group": "Pnma", "property": "orbital make-up of the electronic states", "method": {"name": "r²SCAN+rVV10, with Löwdin's projections of the states", "program": "our DFT code", "known_error": "In our tests on 61 crystals, our DFT code and VASP agreed within 0.05 eV on a centre and 1 point on a share nine times in ten, but another choice of orbitals often changes a share by 10 to 60% of itself, and typically moves a centre by 0.1 eV, or by 0.3 for an early metal's d and 0.7 for a metal's p."}, "notes": ["Our DFT code projects the states on free atoms' orbitals, made orthogonal by Löwdin's method, and our own script averages over energy, so counts and shares are approximate.", "A shell's centre is the mean energy of the middle 80% of its filled states, over all its element's atoms, and its marks are the means around their 10% and 90% points. Its count includes its share of the bonds, so a formally empty shell has one too.", "Energies are from the valence-band top, and states are counted down to −12 eV, or −17 for Sb 5s, Sb 5p and S 3p. A shell may have gaps between its marks, so its centre is a mean and needn't be a level. Weight in a distant band can pull a mark far out, and the centre too.", "The shares of the highest filled and the lowest empty state are means over any states that are degenerate with them. Those within 0.3 eV can differ, since a flatter band nearby can outweigh that state.", "The rest of the states lies in shells that aren't named, such as most elements' outer s, or in no orbital, as between the atoms. Most metals' empty p shells aren't projected on, so their neighbours' counts and shares take in part of that weight.", "These states are calculated without spin–orbit coupling, which would split Sb 5p.", "The remaining notes are on the crystal's structure and ground state.", "A crystal with this formula and space group has been made, but this one began from another, predicted structure, and needn't have the same arrangement of atoms.", "r²SCAN+rVV10 puts Cu's and Ag's filled d levels too high, so such a compound's gap is typically 0.6 to 1.1 eV too narrow, and can close."], "values": {"filled_shells": {"Cu 3d": {"electrons_per_atom": 9.7, "centre_eV": -2.07, "lower_mark_eV": -3.9, "upper_mark_eV": -0.8}, "Sb 5s": {"electrons_per_atom": 1.9, "centre_eV": -8.67, "lower_mark_eV": -13.5, "upper_mark_eV": -2.1}, "Sb 5p": {"electrons_per_atom": 2.3, "centre_eV": null, "lower_mark_eV": null, "upper_mark_eV": -1.3}, "S 3p": {"electrons_per_atom": 4.7, "centre_eV": -3.72, "lower_mark_eV": -6.7, "upper_mark_eV": -0.8}}, "shares_within_0.3_eV_of_the_valence_band_top_percent": {"S 3p": 49, "Cu 3d": 34, "Sb 5p": 7, "Sb 5s": 6, "the rest": 3}, "shares_within_0.3_eV_of_the_conduction_band_bottom_percent": {"Sb 5p": 55, "S 3p": 20, "Sb 5s": 3, "Cu 3d": 3, "the rest": 18}, "shares_of_the_highest_filled_state_percent": {"S 3p": 55, "Cu 3d": 24, "Sb 5p": 9, "Sb 5s": 8, "the rest": 3}, "shares_of_the_lowest_empty_state_percent": {"Sb 5p": 47, "S 3p": 28, "Sb 5s": 8, "Cu 3d": 3, "the rest": 14}}, "structure": {"cell": {"a": 14.874, "b": 3.859, "c": 6.198}, "sites": [["Cu", "4c", 0.0408, 0.25, 0.0852], ["Sb", "4c", 0.37, 0.25, 0.9823], ["S", "4c", 0.0196, 0.25, 0.7254], ["S", "4c", 0.1822, 0.25, 0.2279]], "relaxed_in": "r²SCAN+rVV10", "starting_structure": "a calculated one from the Alexandria database"}, "ground_state": {"method": "r²SCAN+rVV10", "program": "our DFT code", "energy_above_hull_meV_per_atom": 99, "magnetic_order": "none"}, "notes_on_the_results": {"notes": ["Part of Sb 5p lies far down, among the s bands, which pull its lower mark down to −12.5 eV, and can pull its centre too, which comes out at −4.98 eV, so neither is given as a value.", "The remaining notes are on the crystal's structure and ground state.", "Another structure of this formula, a measured one (COD 9009503) in space group Pnma too but with its atoms arranged differently, lies 97 meV per atom below the crystal."]}, "run_times": {"this_property": ["Our DFT code, r²SCAN+rVV10 single point with density of states (16 atoms, 84 k-points, 504-point k-mesh for the density of states): 29 s on 16 vCPUs (AMD EPYC)."]}}